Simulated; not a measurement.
{"material": "amorphous Ti₀.₉Zr₀.₁O₂ on 4H-SiC", "family": "amorphous insulators on GaN and silicon carbide", "design": {"channel": "4H-SiC", "host": "Ti", "guest": "Zr", "share": 0.1, "nitrogen": 0}, "what": "one periodic stack of amorphous Ti₀.₉Zr₀.₁O₂ and 4H-SiC(0001), with two interfaces", "formula": "Ti29Zr3C120H24O76Si120", "method": "Quenched from the melt with the learned potential PET-MAD, and partly relaxed in r²SCAN with the channel's inner planes held. The barriers use this stack's line-up, HSE06 edges for the channel, and dielectric-dependent PBE0 edges for the vibrating glass. The channel is two mirrored halves, whose backs are capped with hydrogen and face each other across a gap.", "check_against_measurements": {"summary": "Barriers for holes were compared with 18 photoemission values from three groups, mostly of simple oxides on GaN. A change of insulator within one group's values was 0.63 eV off, against 1.03 eV for predicting no change, but among the metal oxides alone it was hardly better than predicting no change. Barriers for electrons failed the same check (1.6 eV off, no better than no change), and oxynitrides, the interface's own dipole and the other properties are unchecked.", "properties": {"barrier for holes": {"bar": "missed, with an error in a change of 0.63 eV, where 0.5 was allowed and predicting no change gives 1.03", "least_change_taken_as_resolved": "0.65 eV"}}, "failed": {"barrier for electrons": "an error in a change of 1.63 eV, against a bar of 0.50 and 1.60 for predicting no change"}}, "caveats": ["The hybrid's gaps of these glasses can miss those of real films by about 2 eV either way. Silica's is 9.9 eV against a measured 8.9 (Afanas'ev and Stesmans, 2000), and MgO's barriers on GaN are 2.3 eV for holes and 0.1 for electrons, against a measured 1.2 and 2.8 (Supardan and colleagues, 2019)."], "caution": "Some of these results are doubtful; see the notes after them.", "quench_ps": 13.8, "barriers_ev": {"electrons": -0.363, "holes": 2.062}, "r2scan_gap_at_one_k_point_ev": 1.812, "largest_force_left_ev_angstrom": 0.065, "structure_from_learned_potential": {"lattice_angstrom": [[9.228, 5.328, 0.0], [-9.228, 5.328, 0.0], [0.0, 0.0, 43.105]], "sites_fractional": [["Si", 0.9967, 0.5029, 0.6364], ["Si", 0.1678, 0.8326, 0.6369], ["Si", 0.9987, 0.0018, 0.6347], ["Si", 0.169, 0.3327, 0.6344], ["Si", 0.3312, 0.6622, 0.6365], ["Si", 0.3295, 0.1643, 0.6358], ["Si", 0.5003, 0.5029, 0.6359], ["Si", 0.6679, 0.8333, 0.6347], ["Si", 0.5019, 0.0045, 0.6374], ["Si", 0.6681, 0.333, 0.6371], ["Si", 0.8302, 0.6646, 0.6357], ["Si", 0.83, 0.1648, 0.6352], ["C", 0.1662, 0.6663, 0.6217], ["C", 0.3336, 0.9993, 0.6219], ["C", 0.1653, 0.1654, 0.6198], ["C", 0.334, 0.4996, 0.6202], ["C", 0.4987, 0.834, 0.6229], ["C", 0.4999, 0.3332, 0.6228], ["C", 0.6664, 0.6667, 0.6203], ["C", 0.8325, 0.0005, 0.62], ["C", 0.6659, 0.1678, 0.6209], ["C", 0.8305, 0.4994, 0.6208], ["C", 0.9997, 0.8328, 0.6223], ["C", 0.9995, 0.3345, 0.6225], ["Si", 0.1666, 0.6666, 0.5778], ["Si", 0.3335, 0.9997, 0.5779], ["Si", 0.1665, 0.1664, 0.5769], ["Si", 0.3336, 0.5, 0.5771], ["Si", 0.4995, 0.8336, 0.5781], ["Si", 0.5002, 0.3334, 0.5781], ["Si", 0.6666, 0.6664, 0.5771], ["Si", 0.8332, 0.0002, 0.5769], ["Si", 0.6663, 0.1669, 0.5775], ["Si", 0.8325, 0.4996, 0.5774], ["Si", 1.0, 0.833, 0.5778], ["Si", 0.9998, 0.3338, 0.5779], ["C", 0.1667, 0.5, 0.5629], ["C", 0.3333, 0.8333, 0.5629], ["C", 0.1667, 1.0, 0.5629], ["C", 0.3333, 0.3333, 0.5629], ["C", 0.5, 0.6667, 0.5629], ["C", 0.5, 0.1667, 0.5629], ["C", 0.6667, 0.5, 0.5629], ["C", 0.8333, 0.8333, 0.5629], ["C", 0.6667, 1.0, 0.5629], ["C", 0.8333, 0.3333, 0.5629], ["C", 0.0, 0.6667, 0.5629], ["C", 0.0, 0.1667, 0.5629], ["Si", 0.1667, 0.5, 0.5189], ["Si", 0.3333, 0.8333, 0.5189], ["Si", 0.1667, 1.0, 0.5189], ["Si", 0.3333, 0.3333, 0.5189], ["Si", 0.5, 0.6667, 0.5189], ["Si", 0.5, 0.1667, 0.5189], ["Si", 0.6667, 0.5, 0.5189], ["Si", 0.8333, 0.8333, 0.5189], ["Si", 0.6667, 1.0, 0.5189], ["Si", 0.8333, 0.3333, 0.5189], ["Si", 0.0, 0.6667, 0.5189], ["Si", 0.0, 0.1667, 0.5189], ["C", 0.1667, 0.6667, 0.5043], ["C", 0.3333, 0.0, 0.5043], ["C", 0.1667, 0.1667, 0.5043], ["C", 0.3333, 0.5, 0.5043], ["C", 0.5, 0.8333, 0.5043], ["C", 0.5, 0.3333, 0.5043], ["C", 0.6667, 0.6667, 0.5043], ["C", 0.8333, 0.0, 0.5043], ["C", 0.6667, 0.1667, 0.5043], ["C", 0.8333, 0.5, 0.5043], ["C", 0.0, 0.8333, 0.5043], ["C", 0.0, 0.3333, 0.5043], ["Si", 0.1667, 0.6667, 0.4605], ["Si", 0.3333, 0.0, 0.4605], ["Si", 0.1667, 0.1667, 0.4605], ["Si", 0.3333, 0.5, 0.4605], ["Si", 0.5, 0.8333, 0.4605], ["Si", 0.5, 0.3333, 0.4605], ["Si", 0.6667, 0.6667, 0.4605], ["Si", 0.8333, 0.0, 0.4605], ["Si", 0.6667, 0.1667, 0.4605], ["Si", 0.8333, 0.5, 0.4605], ["Si", 0.0, 0.8333, 0.4605], ["Si", 0.0, 0.3333, 0.4605], ["C", 1.0, 0.5, 0.446], ["C", 0.1667, 0.8333, 0.446], ["C", 0.0, 0.0, 0.446], ["C", 0.1667, 0.3333, 0.446], ["C", 0.3333, 0.6667, 0.446], ["C", 0.3333, 0.1667, 0.446], ["C", 0.5, 0.5, 0.446], ["C", 0.6667, 0.8333, 0.446], ["C", 0.5, 1.0, 0.446], ["C", 0.6667, 0.3333, 0.446], ["C", 0.8333, 0.6667, 0.446], ["C", 0.8333, 0.1667, 0.446], ["Si", 1.0, 0.5, 0.4021], ["Si", 0.1667, 0.8333, 0.4021], ["Si", 0.0, 0.0, 0.4021], ["Si", 0.1667, 0.3333, 0.4021], ["Si", 0.3333, 0.6667, 0.4021], ["Si", 0.3333, 0.1667, 0.4021], ["Si", 0.5, 0.5, 0.4021], ["Si", 0.6667, 0.8333, 0.4021], ["Si", 0.5, 1.0, 0.4021], ["Si", 0.6667, 0.3333, 0.4021], ["Si", 0.8333, 0.6667, 0.4021], ["Si", 0.8333, 0.1667, 0.4021], ["C", 0.1667, 0.6667, 0.3875], ["C", 0.3333, 0.0, 0.3875], ["C", 0.1667, 0.1667, 0.3875], ["C", 0.3333, 0.5, 0.3875], ["C", 0.5, 0.8333, 0.3875], ["C", 0.5, 0.3333, 0.3875], ["C", 0.6667, 0.6667, 0.3875], ["C", 0.8333, 0.0, 0.3875], ["C", 0.6667, 0.1667, 0.3875], ["C", 0.8333, 0.5, 0.3875], ["C", 0.0, 0.8333, 0.3875], ["C", 0.0, 0.3333, 0.3875], ["H", 0.1667, 0.6667, 0.3626], ["H", 0.3333, 0.0, 0.3626], ["H", 0.1667, 0.1667, 0.3626], ["H", 0.3333, 0.5, 0.3626], ["H", 0.5, 0.8333, 0.3626], ["H", 0.5, 0.3333, 0.3626], ["H", 0.6667, 0.6667, 0.3626], ["H", 0.8333, 0.0, 0.3626], ["H", 0.6667, 0.1667, 0.3626], ["H", 0.8333, 0.5, 0.3626], ["H", 0.0, 0.8333, 0.3626], ["H", 0.0, 0.3333, 0.3626], ["Si", 0.9985, 0.5023, 0.0004], ["Si", 0.1662, 0.8365, 0.0005], ["Si", 0.9988, 0.0015, 0.9995], ["Si", 0.1668, 0.3328, 0.9988], ["Si", 0.3347, 0.6701, 0.9994], ["Si", 0.3336, 0.1697, 0.9999], ["Si", 0.4994, 0.5004, 0.0001], ["Si", 0.6664, 0.8337, 0.0004], ["Si", 0.4963, 0.9979, 0.9995], ["Si", 0.6678, 0.3377, 0.9993], ["Si", 0.8331, 0.6675, 0.0018], ["Si", 0.8359, 0.1689, 0.9981], ["C", 0.1674, 0.6695, 0.0139], ["C", 0.3323, 0.0022, 0.0145], ["C", 0.1653, 0.1668, 0.0144], ["C", 0.3321, 0.501, 0.0138], ["C", 0.5001, 0.8344, 0.015], ["C", 0.5005, 0.3348, 0.0145], ["C", 0.6656, 0.6664, 0.0149], ["C", 0.8335, 0.0019, 0.014], ["C", 0.6667, 0.1676, 0.0123], ["C", 0.833, 0.5011, 0.0157], ["C", 0.0001, 0.8362, 0.0147], ["C", 0.0012, 0.3353, 0.0137], ["Si", 0.167, 0.6672, 0.0582], ["Si", 0.3331, 0.0004, 0.0584], ["Si", 0.1662, 0.1666, 0.0582], ["Si", 0.3329, 0.5001, 0.058], ["Si", 0.5, 0.8335, 0.0584], ["Si", 0.5003, 0.3337, 0.0583], ["Si", 0.6661, 0.6662, 0.0586], ["Si", 0.8335, 0.0006, 0.058], ["Si", 0.6669, 0.1668, 0.0574], ["Si", 0.833, 0.4998, 0.0588], ["Si", 0.0003, 0.8343, 0.0585], ["Si", 0.0002, 0.3335, 0.0579], ["C", 0.1667, 0.5, 0.0729], ["C", 0.3333, 0.8333, 0.0729], ["C", 0.1667, 1.0, 0.0729], ["C", 0.3333, 0.3333, 0.0729], ["C", 0.5, 0.6667, 0.0729], ["C", 0.5, 0.1667, 0.0729], ["C", 0.6667, 0.5, 0.0729], ["C", 0.8333, 0.8333, 0.0729], ["C", 0.6667, 1.0, 0.0729], ["C", 0.8333, 0.3333, 0.0729], ["C", 0.0, 0.6667, 0.0729], ["C", 0.0, 0.1667, 0.0729], ["Si", 0.1667, 0.5, 0.1168], ["Si", 0.3333, 0.8333, 0.1168], ["Si", 0.1667, 1.0, 0.1168], ["Si", 0.3333, 0.3333, 0.1168], ["Si", 0.5, 0.6667, 0.1168], ["Si", 0.5, 0.1667, 0.1168], ["Si", 0.6667, 0.5, 0.1168], ["Si", 0.8333, 0.8333, 0.1168], ["Si", 0.6667, 1.0, 0.1168], ["Si", 0.8333, 0.3333, 0.1168], ["Si", 0.0, 0.6667, 0.1168], ["Si", 0.0, 0.1667, 0.1168], ["C", 0.1667, 0.6667, 0.1315], ["C", 0.3333, 0.0, 0.1315], ["C", 0.1667, 0.1667, 0.1315], ["C", 0.3333, 0.5, 0.1315], ["C", 0.5, 0.8333, 0.1315], ["C", 0.5, 0.3333, 0.1315], ["C", 0.6667, 0.6667, 0.1315], ["C", 0.8333, 0.0, 0.1315], ["C", 0.6667, 0.1667, 0.1315], ["C", 0.8333, 0.5, 0.1315], ["C", 0.0, 0.8333, 0.1315], ["C", 0.0, 0.3333, 0.1315], ["Si", 0.1667, 0.6667, 0.1752], ["Si", 0.3333, 0.0, 0.1752], ["Si", 0.1667, 0.1667, 0.1752], ["Si", 0.3333, 0.5, 0.1752], ["Si", 0.5, 0.8333, 0.1752], ["Si", 0.5, 0.3333, 0.1752], ["Si", 0.6667, 0.6667, 0.1752], ["Si", 0.8333, 0.0, 0.1752], ["Si", 0.6667, 0.1667, 0.1752], ["Si", 0.8333, 0.5, 0.1752], ["Si", 0.0, 0.8333, 0.1752], ["Si", 0.0, 0.3333, 0.1752], ["C", 1.0, 0.5, 0.1897], ["C", 0.1667, 0.8333, 0.1897], ["C", 0.0, 0.0, 0.1897], ["C", 0.1667, 0.3333, 0.1897], ["C", 0.3333, 0.6667, 0.1897], ["C", 0.3333, 0.1667, 0.1897], ["C", 0.5, 0.5, 0.1897], ["C", 0.6667, 0.8333, 0.1897], ["C", 0.5, 1.0, 0.1897], ["C", 0.6667, 0.3333, 0.1897], ["C", 0.8333, 0.6667, 0.1897], ["C", 0.8333, 0.1667, 0.1897], ["Si", 1.0, 0.5, 0.2336], ["Si", 0.1667, 0.8333, 0.2336], ["Si", 0.0, 0.0, 0.2336], ["Si", 0.1667, 0.3333, 0.2336], ["Si", 0.3333, 0.6667, 0.2336], ["Si", 0.3333, 0.1667, 0.2336], ["Si", 0.5, 0.5, 0.2336], ["Si", 0.6667, 0.8333, 0.2336], ["Si", 0.5, 1.0, 0.2336], ["Si", 0.6667, 0.3333, 0.2336], ["Si", 0.8333, 0.6667, 0.2336], ["Si", 0.8333, 0.1667, 0.2336], ["C", 0.1667, 0.6667, 0.2483], ["C", 0.3333, 0.0, 0.2483], ["C", 0.1667, 0.1667, 0.2483], ["C", 0.3333, 0.5, 0.2483], ["C", 0.5, 0.8333, 0.2483], ["C", 0.5, 0.3333, 0.2483], ["C", 0.6667, 0.6667, 0.2483], ["C", 0.8333, 0.0, 0.2483], ["C", 0.6667, 0.1667, 0.2483], ["C", 0.8333, 0.5, 0.2483], ["C", 0.0, 0.8333, 0.2483], ["C", 0.0, 0.3333, 0.2483], ["H", 0.1667, 0.6667, 0.2731], ["H", 0.3333, 0.0, 0.2731], ["H", 0.1667, 0.1667, 0.2731], ["H", 0.3333, 0.5, 0.2731], ["H", 0.5, 0.8333, 0.2731], ["H", 0.5, 0.3333, 0.2731], ["H", 0.6667, 0.6667, 0.2731], ["H", 0.8333, 0.0, 0.2731], ["H", 0.6667, 0.1667, 0.2731], ["H", 0.8333, 0.5, 0.2731], ["H", 0.0, 0.8333, 0.2731], ["H", 0.0, 0.3333, 0.2731], ["O", 0.9856, 0.5067, 0.9626], ["O", 0.5485, 0.1634, 0.8596], ["O", 0.6595, 0.8196, 0.963], ["O", 0.1683, 0.6832, 0.911], ["O", 0.6498, 0.9949, 0.8004], ["O", 0.9832, 0.6543, 0.73], ["O", 0.3435, 0.6831, 0.9612], ["Ti", 0.9946, 0.239, 0.8136], ["Ti", 0.094, 0.6456, 0.7721], ["O", 0.506, 0.524, 0.6737], ["Ti", 0.4907, 0.9742, 0.8798], ["O", 0.149, 0.8876, 0.7834], ["Ti", 0.509, 0.2301, 0.7751], ["O", 0.9149, 0.0682, 0.8332], ["O", 0.2413, 0.7192, 0.8045], ["O", 0.9213, 0.5929, 0.7957], ["O", 0.8107, 0.1449, 0.673], ["O", 0.6408, 0.6707, 0.9001], ["O", 0.4842, 0.6147, 0.7277], ["O", 0.3932, 0.8653, 0.8466], ["O", 0.9961, 0.995, 0.9603], ["Ti", 0.1204, 0.0354, 0.7686], ["O", 0.136, 0.2289, 0.7859], ["Ti", 0.503, 0.5787, 0.7702], ["O", 0.4896, 0.4988, 0.9616], ["O", 0.9345, 0.9538, 0.7772], ["O", 0.9765, 0.5153, 0.6735], ["O", 0.1621, 0.841, 0.9612], ["Ti", 0.0556, 0.5314, 0.8885], ["O", 0.4371, 0.4633, 0.8557], ["Ti", 0.8434, 0.5079, 0.7028], ["O", 0.2003, 0.2253, 0.9048], ["O", 0.1665, 0.325, 0.8376], ["O", 0.8581, 0.172, 0.9604], ["O", 0.3548, 0.4923, 0.9126], ["O", 0.3225, 0.6358, 0.6737], ["O", 0.8705, 0.0206, 0.8988], ["Ti", 0.0044, 0.8374, 0.9384], ["O", 0.688, 0.8346, 0.6723], ["Ti", 0.983, 0.3171, 0.741], ["Ti", 0.9944, 0.7851, 0.872], ["O", 0.1712, 0.83, 0.6748], ["O", 0.1877, 0.3295, 0.672], ["O", 0.3454, 0.2128, 0.8371], ["O", 0.4796, 0.8329, 0.9087], ["O", 0.5081, 0.4183, 0.7854], ["O", 0.6959, 0.5355, 0.7232], ["O", 0.3057, 0.323, 0.7219], ["Zr", 0.7575, 0.957, 0.7662], ["O", 0.4848, 0.3239, 0.9045], ["O", 0.5171, 0.0314, 0.6753], ["Ti", 0.648, 0.1322, 0.8227], ["O", 0.9959, 0.1558, 0.7214], ["O", 0.6771, 0.3045, 0.8009], ["O", 0.2458, 0.7745, 0.7413], ["Ti", 0.1474, 0.8231, 0.7167], ["O", 0.9075, 0.6751, 0.911], ["Ti", 0.8343, 0.0028, 0.6978], ["Ti", 0.3304, 0.8467, 0.934], ["O", 0.1519, 0.4562, 0.7215], ["O", 0.8685, 0.4203, 0.9057], ["O", 0.3613, 0.5456, 0.7996], ["O", 0.4557, 0.0644, 0.8015], ["Zr", 0.5128, 0.6824, 0.933], ["O", 0.6786, 0.0375, 0.8616], ["O", 0.0619, 0.3547, 0.8969], ["Ti", 0.5022, 0.3092, 0.8633], ["O", 0.8359, 0.7882, 0.8552], ["O", 0.3393, 0.1873, 0.9622], ["O", 0.2422, 0.5713, 0.8618], ["O", 0.3076, 0.1546, 0.6731], ["O", 0.6824, 0.4764, 0.8491], ["Ti", 0.646, 0.1595, 0.7046], ["O", 0.5442, 0.1838, 0.7364], ["O", 0.3179, 0.1748, 0.7784], ["O", 0.5693, 0.7517, 0.8455], ["Ti", 0.2716, 0.9065, 0.816], ["O", 0.6827, 0.331, 0.6756], ["Ti", 0.3119, 0.495, 0.7017], ["O", 0.8451, 0.6728, 0.9637], ["Ti", 0.3586, 0.3244, 0.9337], ["O", 0.1458, 0.0007, 0.7267], ["O", 0.6429, 0.7447, 0.7814], ["Ti", 0.8389, 0.4993, 0.9391], ["O", 0.7804, 0.844, 0.7242], ["Ti", 0.6272, 0.6266, 0.8608], ["Zr", 0.9995, 0.1818, 0.9286], ["O", 0.4655, 0.9753, 0.9625], ["O", 0.1678, 0.3153, 0.9607], ["Ti", 0.6602, 0.6584, 0.7028], ["O", 0.15, 0.8919, 0.8462], ["O", 0.0723, 0.9283, 0.9028], ["O", 0.6816, 0.3623, 0.9616], ["O", 0.7034, 0.0373, 0.7253], ["Ti", 0.24, 0.3871, 0.8794], ["Ti", 0.1841, 0.1753, 0.7003], ["Ti", 0.7919, 0.9513, 0.8623], ["O", 0.8377, 0.3405, 0.7229], ["Ti", 0.3118, 0.3213, 0.8088], ["O", 0.8872, 0.1889, 0.7749], ["Ti", 0.3669, 0.6766, 0.8324], ["Ti", 0.8365, 0.4687, 0.8258], ["O", 0.0595, 0.4665, 0.7731], ["O", 0.3617, 0.9843, 0.906], ["O", 0.8746, 0.3118, 0.8311], ["O", 0.9947, 0.0174, 0.6726], ["O", 0.9818, 0.5996, 0.8568], ["O", 0.8135, 0.65, 0.6738]]}, "structure_after_r2scan": {"lattice_angstrom": [[9.228, 5.328, 0.0], [-9.228, 5.328, 0.0], [0.0, 0.0, 43.105]], "sites_fractional": [["Si", 0.9972, 0.5027, 0.6363], ["Si", 0.1679, 0.8321, 0.6366], ["Si", 0.999, 0.0013, 0.6345], ["Si", 0.1689, 0.3322, 0.6345], ["Si", 0.3311, 0.6616, 0.6366], ["Si", 0.3296, 0.1637, 0.6358], ["Si", 0.5002, 0.5023, 0.6358], ["Si", 0.6681, 0.8326, 0.6345], ["Si", 0.5017, 0.0035, 0.6372], ["Si", 0.6682, 0.3323, 0.6369], ["Si", 0.8301, 0.664, 0.6355], ["Si", 0.8298, 0.1641, 0.6352], ["C", 0.1665, 0.6658, 0.6218], ["C", 0.3337, 0.999, 0.622], ["C", 0.1657, 0.1653, 0.62], ["C", 0.3337, 0.4991, 0.6203], ["C", 0.4988, 0.8333, 0.6231], ["C", 0.5, 0.3328, 0.6231], ["C", 0.6663, 0.666, 0.6204], ["C", 0.8327, 0.0001, 0.6201], ["C", 0.666, 0.1672, 0.621], ["C", 0.8308, 0.4989, 0.6208], ["C", 0.9997, 0.8324, 0.6225], ["C", 0.9995, 0.3339, 0.6228], ["Si", 0.1666, 0.6664, 0.5778], ["Si", 0.3335, 0.9996, 0.5778], ["Si", 0.1665, 0.1664, 0.5769], ["Si", 0.3336, 0.4999, 0.5771], ["Si", 0.4994, 0.8334, 0.5781], ["Si", 0.5002, 0.3333, 0.5781], ["Si", 0.6665, 0.6662, 0.5771], ["Si", 0.8332, 0.0001, 0.5769], ["Si", 0.6663, 0.1668, 0.5774], ["Si", 0.8325, 0.4995, 0.5774], ["Si", 0.9999, 0.833, 0.5778], ["Si", 0.9998, 0.3336, 0.5779], ["C", 0.1667, 0.5, 0.5629], ["C", 0.3333, 0.8333, 0.5629], ["C", 0.1667, 1.0, 0.5629], ["C", 0.3333, 0.3333, 0.5629], ["C", 0.5, 0.6667, 0.5629], ["C", 0.5, 0.1667, 0.5629], ["C", 0.6667, 0.5, 0.5629], ["C", 0.8333, 0.8333, 0.5629], ["C", 0.6667, 1.0, 0.5629], ["C", 0.8333, 0.3333, 0.5629], ["C", 0.0, 0.6667, 0.5629], ["C", 0.0, 0.1667, 0.5629], ["Si", 0.1667, 0.5, 0.5189], ["Si", 0.3333, 0.8333, 0.5189], ["Si", 0.1667, 1.0, 0.5189], ["Si", 0.3333, 0.3333, 0.5189], ["Si", 0.5, 0.6667, 0.5189], ["Si", 0.5, 0.1667, 0.5189], ["Si", 0.6667, 0.5, 0.5189], ["Si", 0.8333, 0.8333, 0.5189], ["Si", 0.6667, 1.0, 0.5189], ["Si", 0.8333, 0.3333, 0.5189], ["Si", 0.0, 0.6667, 0.5189], ["Si", 0.0, 0.1667, 0.5189], ["C", 0.1667, 0.6667, 0.5043], ["C", 0.3333, 0.0, 0.5043], ["C", 0.1667, 0.1667, 0.5043], ["C", 0.3333, 0.5, 0.5043], ["C", 0.5, 0.8333, 0.5043], ["C", 0.5, 0.3333, 0.5043], ["C", 0.6667, 0.6667, 0.5043], ["C", 0.8333, 0.0, 0.5043], ["C", 0.6667, 0.1667, 0.5043], ["C", 0.8333, 0.5, 0.5043], ["C", 0.0, 0.8333, 0.5043], ["C", 0.0, 0.3333, 0.5043], ["Si", 0.1667, 0.6667, 0.4605], ["Si", 0.3333, 0.0, 0.4605], ["Si", 0.1667, 0.1667, 0.4605], ["Si", 0.3333, 0.5, 0.4605], ["Si", 0.5, 0.8333, 0.4605], ["Si", 0.5, 0.3333, 0.4605], ["Si", 0.6667, 0.6667, 0.4605], ["Si", 0.8333, 0.0, 0.4605], ["Si", 0.6667, 0.1667, 0.4605], ["Si", 0.8333, 0.5, 0.4605], ["Si", 0.0, 0.8333, 0.4605], ["Si", 0.0, 0.3333, 0.4605], ["C", 1.0, 0.5, 0.446], ["C", 0.1667, 0.8333, 0.446], ["C", 0.0, 0.0, 0.446], ["C", 0.1667, 0.3333, 0.446], ["C", 0.3333, 0.6667, 0.446], ["C", 0.3333, 0.1667, 0.446], ["C", 0.5, 0.5, 0.446], ["C", 0.6667, 0.8333, 0.446], ["C", 0.5, 1.0, 0.446], ["C", 0.6667, 0.3333, 0.446], ["C", 0.8333, 0.6667, 0.446], ["C", 0.8333, 0.1667, 0.446], ["Si", 1.0, 0.5, 0.4021], ["Si", 0.1667, 0.8333, 0.4021], ["Si", 0.0, 0.0, 0.4021], ["Si", 0.1667, 0.3333, 0.4021], ["Si", 0.3333, 0.6667, 0.4021], ["Si", 0.3333, 0.1667, 0.4021], ["Si", 0.5, 0.5, 0.4021], ["Si", 0.6667, 0.8333, 0.4021], ["Si", 0.5, 1.0, 0.4021], ["Si", 0.6667, 0.3333, 0.4021], ["Si", 0.8333, 0.6667, 0.4021], ["Si", 0.8333, 0.1667, 0.4021], ["C", 0.1667, 0.6667, 0.3875], ["C", 0.3333, 0.0, 0.3875], ["C", 0.1667, 0.1667, 0.3875], ["C", 0.3333, 0.5, 0.3875], ["C", 0.5, 0.8333, 0.3875], ["C", 0.5, 0.3333, 0.3875], ["C", 0.6667, 0.6667, 0.3875], ["C", 0.8333, 0.0, 0.3875], ["C", 0.6667, 0.1667, 0.3875], ["C", 0.8333, 0.5, 0.3875], ["C", 0.0, 0.8333, 0.3875], ["C", 0.0, 0.3333, 0.3875], ["H", 0.1667, 0.6667, 0.3626], ["H", 0.3333, 0.0, 0.3626], ["H", 0.1667, 0.1667, 0.3626], ["H", 0.3333, 0.5, 0.3626], ["H", 0.5, 0.8333, 0.3626], ["H", 0.5, 0.3333, 0.3626], ["H", 0.6667, 0.6667, 0.3626], ["H", 0.8333, 0.0, 0.3626], ["H", 0.6667, 0.1667, 0.3626], ["H", 0.8333, 0.5, 0.3626], ["H", 0.0, 0.8333, 0.3626], ["H", 0.0, 0.3333, 0.3626], ["Si", 0.999, 0.5013, 0.0006], ["Si", 0.1668, 0.8352, 0.0006], ["Si", 0.9994, 0.0002, 0.9997], ["Si", 0.1673, 0.3317, 0.999], ["Si", 0.3351, 0.669, 0.9995], ["Si", 0.3343, 0.1688, 0.0003], ["Si", 0.4998, 0.4992, 0.0003], ["Si", 0.6666, 0.8324, 0.0005], ["Si", 0.4966, 0.997, 0.9997], ["Si", 0.6686, 0.3369, 0.9994], ["Si", 0.8337, 0.6665, 0.0018], ["Si", 0.8364, 0.1676, 0.9983], ["C", 0.1679, 0.6685, 0.0139], ["C", 0.3327, 0.0014, 0.0146], ["C", 0.1659, 0.1658, 0.0144], ["C", 0.3326, 0.5002, 0.0137], ["C", 0.5007, 0.8337, 0.015], ["C", 0.5012, 0.3341, 0.0146], ["C", 0.6663, 0.6655, 0.0149], ["C", 0.8337, 0.0006, 0.0139], ["C", 0.6671, 0.1667, 0.0122], ["C", 0.8335, 0.5003, 0.0158], ["C", 0.0007, 0.8352, 0.0147], ["C", 0.0016, 0.3345, 0.0137], ["Si", 0.1671, 0.667, 0.0582], ["Si", 0.333, 0.0002, 0.0584], ["Si", 0.1662, 0.1663, 0.0582], ["Si", 0.3329, 0.5, 0.058], ["Si", 0.5001, 0.8333, 0.0584], ["Si", 0.5004, 0.3336, 0.0583], ["Si", 0.6662, 0.666, 0.0585], ["Si", 0.8334, 0.0003, 0.058], ["Si", 0.6669, 0.1665, 0.0574], ["Si", 0.833, 0.4997, 0.0588], ["Si", 0.0004, 0.834, 0.0586], ["Si", 0.0003, 0.3333, 0.0579], ["C", 0.1667, 0.5, 0.0729], ["C", 0.3333, 0.8333, 0.0729], ["C", 0.1667, 1.0, 0.0729], ["C", 0.3333, 0.3333, 0.0729], ["C", 0.5, 0.6667, 0.0729], ["C", 0.5, 0.1667, 0.0729], ["C", 0.6667, 0.5, 0.0729], ["C", 0.8333, 0.8333, 0.0729], ["C", 0.6667, 1.0, 0.0729], ["C", 0.8333, 0.3333, 0.0729], ["C", 0.0, 0.6667, 0.0729], ["C", 0.0, 0.1667, 0.0729], ["Si", 0.1667, 0.5, 0.1168], ["Si", 0.3333, 0.8333, 0.1168], ["Si", 0.1667, 1.0, 0.1168], ["Si", 0.3333, 0.3333, 0.1168], ["Si", 0.5, 0.6667, 0.1168], ["Si", 0.5, 0.1667, 0.1168], ["Si", 0.6667, 0.5, 0.1168], ["Si", 0.8333, 0.8333, 0.1168], ["Si", 0.6667, 1.0, 0.1168], ["Si", 0.8333, 0.3333, 0.1168], ["Si", 0.0, 0.6667, 0.1168], ["Si", 0.0, 0.1667, 0.1168], ["C", 0.1667, 0.6667, 0.1315], ["C", 0.3333, 0.0, 0.1315], ["C", 0.1667, 0.1667, 0.1315], ["C", 0.3333, 0.5, 0.1315], ["C", 0.5, 0.8333, 0.1315], ["C", 0.5, 0.3333, 0.1315], ["C", 0.6667, 0.6667, 0.1315], ["C", 0.8333, 0.0, 0.1315], ["C", 0.6667, 0.1667, 0.1315], ["C", 0.8333, 0.5, 0.1315], ["C", 0.0, 0.8333, 0.1315], ["C", 0.0, 0.3333, 0.1315], ["Si", 0.1667, 0.6667, 0.1752], ["Si", 0.3333, 0.0, 0.1752], ["Si", 0.1667, 0.1667, 0.1752], ["Si", 0.3333, 0.5, 0.1752], ["Si", 0.5, 0.8333, 0.1752], ["Si", 0.5, 0.3333, 0.1752], ["Si", 0.6667, 0.6667, 0.1752], ["Si", 0.8333, 0.0, 0.1752], ["Si", 0.6667, 0.1667, 0.1752], ["Si", 0.8333, 0.5, 0.1752], ["Si", 0.0, 0.8333, 0.1752], ["Si", 0.0, 0.3333, 0.1752], ["C", 1.0, 0.5, 0.1897], ["C", 0.1667, 0.8333, 0.1897], ["C", 0.0, 0.0, 0.1897], ["C", 0.1667, 0.3333, 0.1897], ["C", 0.3333, 0.6667, 0.1897], ["C", 0.3333, 0.1667, 0.1897], ["C", 0.5, 0.5, 0.1897], ["C", 0.6667, 0.8333, 0.1897], ["C", 0.5, 1.0, 0.1897], ["C", 0.6667, 0.3333, 0.1897], ["C", 0.8333, 0.6667, 0.1897], ["C", 0.8333, 0.1667, 0.1897], ["Si", 1.0, 0.5, 0.2336], ["Si", 0.1667, 0.8333, 0.2336], ["Si", 0.0, 0.0, 0.2336], ["Si", 0.1667, 0.3333, 0.2336], ["Si", 0.3333, 0.6667, 0.2336], ["Si", 0.3333, 0.1667, 0.2336], ["Si", 0.5, 0.5, 0.2336], ["Si", 0.6667, 0.8333, 0.2336], ["Si", 0.5, 1.0, 0.2336], ["Si", 0.6667, 0.3333, 0.2336], ["Si", 0.8333, 0.6667, 0.2336], ["Si", 0.8333, 0.1667, 0.2336], ["C", 0.1667, 0.6667, 0.2483], ["C", 0.3333, 0.0, 0.2483], ["C", 0.1667, 0.1667, 0.2483], ["C", 0.3333, 0.5, 0.2483], ["C", 0.5, 0.8333, 0.2483], ["C", 0.5, 0.3333, 0.2483], ["C", 0.6667, 0.6667, 0.2483], ["C", 0.8333, 0.0, 0.2483], ["C", 0.6667, 0.1667, 0.2483], ["C", 0.8333, 0.5, 0.2483], ["C", 0.0, 0.8333, 0.2483], ["C", 0.0, 0.3333, 0.2483], ["H", 0.1667, 0.6667, 0.2731], ["H", 0.3333, 0.0, 0.2731], ["H", 0.1667, 0.1667, 0.2731], ["H", 0.3333, 0.5, 0.2731], ["H", 0.5, 0.8333, 0.2731], ["H", 0.5, 0.3333, 0.2731], ["H", 0.6667, 0.6667, 0.2731], ["H", 0.8333, 0.0, 0.2731], ["H", 0.6667, 0.1667, 0.2731], ["H", 0.8333, 0.5, 0.2731], ["H", 0.0, 0.8333, 0.2731], ["H", 0.0, 0.3333, 0.2731], ["O", 0.9876, 0.5064, 0.9628], ["O", 0.5542, 0.1599, 0.8597], ["O", 0.6592, 0.817, 0.963], ["O", 0.1691, 0.682, 0.9105], ["O", 0.6571, 0.9911, 0.8013], ["O", 0.9844, 0.6512, 0.7302], ["O", 0.3439, 0.6806, 0.9611], ["Ti", 0.9997, 0.2362, 0.8134], ["Ti", 0.0956, 0.6428, 0.7711], ["O", 0.505, 0.5231, 0.6738], ["Ti", 0.4931, 0.9693, 0.8797], ["O", 0.151, 0.8821, 0.7835], ["Ti", 0.5135, 0.2259, 0.7747], ["O", 0.9228, 0.0683, 0.834], ["O", 0.2452, 0.7159, 0.8039], ["O", 0.9261, 0.5927, 0.796], ["O", 0.8096, 0.1431, 0.6732], ["O", 0.6414, 0.667, 0.9002], ["O", 0.4847, 0.6127, 0.7278], ["O", 0.3967, 0.8608, 0.8464], ["O", 0.998, 0.9933, 0.9605], ["Ti", 0.1235, 0.0303, 0.7686], ["O", 0.1401, 0.2218, 0.7863], ["Ti", 0.5055, 0.5738, 0.7697], ["O", 0.4909, 0.4966, 0.9618], ["O", 0.9372, 0.9508, 0.7776], ["O", 0.9783, 0.5157, 0.6737], ["O", 0.163, 0.8383, 0.9612], ["Ti", 0.0588, 0.5274, 0.8884], ["O", 0.4417, 0.4569, 0.8568], ["Ti", 0.8428, 0.5038, 0.7023], ["O", 0.2032, 0.2217, 0.9054], ["O", 0.1722, 0.3231, 0.8374], ["O", 0.8593, 0.1705, 0.9605], ["O", 0.3564, 0.4879, 0.9127], ["O", 0.3228, 0.6356, 0.674], ["O", 0.8762, 0.0159, 0.8995], ["Ti", 0.0046, 0.8351, 0.9384], ["O", 0.689, 0.8336, 0.6724], ["Ti", 0.9843, 0.3145, 0.7405], ["Ti", 0.999, 0.7805, 0.8721], ["O", 0.1718, 0.8284, 0.6746], ["O", 0.188, 0.3283, 0.6723], ["O", 0.3505, 0.209, 0.8371], ["O", 0.4805, 0.8293, 0.909], ["O", 0.5101, 0.4124, 0.785], ["O", 0.6966, 0.5336, 0.7233], ["O", 0.3055, 0.3211, 0.7223], ["Zr", 0.7611, 0.9528, 0.766], ["O", 0.4893, 0.3198, 0.9053], ["O", 0.517, 0.0292, 0.6753], ["Ti", 0.6536, 0.1292, 0.8229], ["O", 0.9973, 0.1537, 0.7213], ["O", 0.6817, 0.3012, 0.8006], ["O", 0.248, 0.773, 0.7409], ["Ti", 0.1471, 0.8191, 0.7162], ["O", 0.9077, 0.6728, 0.911], ["Ti", 0.8342, 1.0, 0.6974], ["Ti", 0.3321, 0.8458, 0.9344], ["O", 0.1527, 0.4558, 0.7216], ["O", 0.8727, 0.418, 0.9062], ["O", 0.3645, 0.538, 0.7997], ["O", 0.4616, 0.0608, 0.8014], ["Zr", 0.5136, 0.6792, 0.9333], ["O", 0.6818, 0.0312, 0.8621], ["O", 0.0653, 0.3506, 0.8969], ["Ti", 0.5071, 0.3059, 0.8638], ["O", 0.8401, 0.786, 0.856], ["O", 0.3405, 0.1848, 0.9625], ["O", 0.2463, 0.5677, 0.8617], ["O", 0.3083, 0.1528, 0.6733], ["O", 0.6856, 0.4718, 0.8491], ["Ti", 0.6488, 0.1561, 0.7038], ["O", 0.5484, 0.1799, 0.7363], ["O", 0.321, 0.1673, 0.7783], ["O", 0.5674, 0.7432, 0.8452], ["Ti", 0.2762, 0.9025, 0.8156], ["O", 0.6849, 0.3304, 0.6757], ["Ti", 0.3128, 0.4949, 0.7013], ["O", 0.8465, 0.6706, 0.9638], ["Ti", 0.3622, 0.3215, 0.934], ["O", 0.147, 0.9973, 0.7266], ["O", 0.6443, 0.7394, 0.7813], ["Ti", 0.8404, 0.497, 0.9393], ["O", 0.7811, 0.841, 0.7241], ["Ti", 0.6301, 0.6235, 0.8607], ["Zr", 0.0016, 0.1805, 0.9294], ["O", 0.466, 0.9737, 0.9626], ["O", 0.1696, 0.3146, 0.9609], ["Ti", 0.6617, 0.6562, 0.7023], ["O", 0.155, 0.8863, 0.8462], ["O", 0.0785, 0.924, 0.9029], ["O", 0.6828, 0.3607, 0.9617], ["O", 0.7072, 0.0366, 0.7256], ["Ti", 0.2429, 0.3811, 0.8794], ["Ti", 0.1859, 0.1742, 0.7], ["Ti", 0.7991, 0.9496, 0.8627], ["O", 0.8391, 0.339, 0.7228], ["Ti", 0.3164, 0.3158, 0.8086], ["O", 0.8927, 0.1863, 0.775], ["Ti", 0.3682, 0.6716, 0.8319], ["Ti", 0.8394, 0.4644, 0.8254], ["O", 0.0605, 0.4629, 0.7733], ["O", 0.3649, 0.9821, 0.9058], ["O", 0.8782, 0.3078, 0.8312], ["O", 0.9954, 0.0166, 0.6727], ["O", 0.9827, 0.5938, 0.857], ["O", 0.8127, 0.6481, 0.6739]]}, "definitions": "The barrier for holes is the channel's valence edge less the insulator's, and that for electrons is the insulator's conduction edge less the channel's. By our own rule, the glass's valence edge passes over one filled level for every 20 anions, which in oxides usually puts it 0.2 to 0.7 eV under the highest, and with nitrogen can put it further. Its conduction edge passes over up to as many empty levels that are spread over fewer than ten atoms.", "notes_on_the_results": {"known_limit": "Against 12 measured cases on GaN and SiC, ten of this method's conduction edges were within about 0.8 eV, as often high as low. MgO's was about 3 eV too low, and that of an oxide of Al and Ti 1.5 eV too high. So a change in the barrier for electrons between insulators was no better than predicting none. "}, "run_times": ["r²SCAN and HSE06 on the channel's crystal (8 atoms): 8 s on 16 vCPUs (Intel Xeon).", "melt, quench and vibrations of the glass with PET-MAD, 6 runs (102 atoms): 1,871 to 3,181 s each on 4 vCPUs (AMD EPYC).", "r²SCAN relaxation of the glass in the DFT code, 6 runs (102 atoms): 281 to 571 s each on 16 vCPUs (AMD EPYC, Intel Xeon).", "levels of the glass in the DFT code, once with HSE06 and twice with dielectric-dependent PBE0, 6 runs (102 atoms): 290 to 470 s each on 16 vCPUs (AMD EPYC, Intel Xeon).", "melt and quench of the insulator on the channel with PET-MAD, 10 runs (276 atoms): 709 to 1,585 s each on 16 vCPUs (AMD EPYC, Intel Xeon).", "r²SCAN relaxation of the stack in the DFT code, 10 runs (372 atoms): 201 to 613 s each on 16 vCPUs (AMD EPYC, Intel Xeon)."]}